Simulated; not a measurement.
{"formula": "Sr3Mg11", "space_group": "Immm", "property": "plasma frequency and Fermi velocity", "method": {"name": "r²SCAN", "program": "The DFT code and BoltzTraP2 26.3.1", "known_error": "In our tests on 28 metals, its plasma frequencies missed the measured ones by 13% in the median and were mostly too high, most of all in the magnets Fe and FeSn, at 1.7 and 2.6 times the measured."}, "notes": ["BoltzTraP2 interpolated the bands from 4246 irreducible k-points. The sums over the Fermi surface are at 300 K, without spin–orbit coupling. The plasma frequency is Drude's, unscreened. All electrons are taken to have one mean free path λ, which isn't calculated. Correlations that make electrons heavier are left out."], "values": {"plasma_frequency_eV": 3.77, "rms_fermi_velocity_1e5_m_per_s": 5.46, "resistivity_times_mean_free_path_1e-16_ohm_m2": 20.2, "lowest_plasma_frequency_eV": 3.5, "highest_plasma_frequency_eV": 4.25, "resistivity_times_mean_free_path_along_best_axis_1e-16_ohm_m2": 16.4, "resistivity_times_mean_free_path_along_worst_axis_1e-16_ohm_m2": 23.1}, "structure": {"cell": {"a": 5.167, "b": 10.448, "c": 15.203}, "sites": [["Sr", "2a", 0, 0, 0], ["Sr", "4i", 0, 0, 0.2958], ["Mg", "2d", 0.5, 0, 0.5], ["Mg", "4h", 0, 0.1819, 0.5], ["Mg", "8l", 0, 0.2875, 0.1288], ["Mg", "8l", 0, 0.352, 0.3312]], "relaxed_in": "r²SCAN", "starting_structure": "a calculated one from the Alexandria database"}, "ground_state": {"method": "r²SCAN", "program": "dft", "energy_above_hull_meV_per_atom": 61, "magnetic_order": "none"}, "notes_on_the_results": {"notes": ["The plasma frequency is 4.25 eV along a, 3.52 along c and 3.50 along b, with a root mean square of 3.77. On their own k-mesh, these sums have 0.53 states per eV and atom at the Fermi level.", "The resistivity times λ is 16.4 × 10⁻¹⁶ Ω m² along a, 22.6 along c and 23.1 along b, with a harmonic mean of 20.2."]}, "run_times": {"this_property": ["r²SCAN single point with band energies, 13 runs (14 atoms, 135 k-points): from 10 s (bands at 40 k-points) to 63 s (bands at 1,513 k-points) on 16 vCPUs (AMD EPYC), summing to 8.0 min.", "BoltzTraP2, band interpolation and Boltzmann transport, 5 runs (14 atoms, 10 bands): from 3 s (40 irreducible k-points) to 13 s (1,513 irreducible k-points) on 4 vCPUs (Intel Xeon), summing to 30 s.", "BoltzTraP2, band interpolation and Boltzmann transport (14 atoms, 10 bands, 4,246 irreducible k-points): 53 s on 32 vCPUs (AMD EPYC).", "Together these used 2.6 vCPU-hours."]}}